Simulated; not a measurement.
{"subject": "Diffusion of one Ni adatom on monolayer WS₂ under 3% of biaxial tension", "series": ["Adatoms on monolayer WS₂ under 3% of biaxial tension, in which the adatom changes", "Ni adatoms on monolayer WS₂, under strain, in which the biaxial strain changes"], "substrate": "The cell has W₁₆S₃₂ and one adatom, in 13.06 × 13.06 Å at 60°, and is 18.6 Å high. The sheet is free-standing, with no atom held, and its unstrained r²SCAN+rVV10 lattice constant is 3.170 Å. The clean slab was relaxed in each semilocal method, also from one random shake, which found nothing lower by over 0.02 eV.", "method": {"r²SCAN+rVV10": "Plane-wave PAW in the DFT code, with a cutoff of 510 eV (the middle of a smooth one), 2 × 2 k-points centred on Γ, Gaussian smearing of 0.01 eV extrapolated to zero, and a dipole correction. Spin is collinear, with a free moment. Each site and saddle is converged to 0.03 eV/Å on DFT's own forces, and each saddle's DFT curvature along its path is negative or nearly zero, unless a doubt says otherwise. Forces had an SCF tolerance of 1e-6 eV an atom, which is looser than the default. Each energy had the default, and the program's search for lower electronic states.", "rev-vdW-DF2": "Converged in the same way at its own lattice constant (+0.1%), with a cutoff of 420 eV. Its points began at r²SCAN+rVV10's, and it had no search of its own for other sites or paths.", "PBEsol": "Converged in the same way at its own lattice constant (-0.8%), with a cutoff of 420 eV. Its points began at r²SCAN+rVV10's, and it had no search of its own for other sites or paths.", "HSE06+D3(BJ)": "Single points on r²SCAN+rVV10's structures, at 420 eV, with the search for lower electronic states. D3 has its published weights, under which its coefficients can jump along a path, so the barriers are HSE06's without it. Only each route's highest saddle was repeated.", "search": "The learned potential PET-OMat-S v1.0.0 and then PET-OMAD-S v1.0.0, corrected to this case's 13 r²SCAN+rVV10 points, proposed the structures. From 6 unlike places it found 3 sites and traced 3 paths between sites. Exchange with the surface's atoms isn't covered. Every energy here is DFT's, but which sites a saddle joins, and the stability of each point in other directions, rest on that corrected potential.", "left_out": "The energies have no zero-point or thermal part, and no spin–orbit coupling. The cell is neutral, and the surface has no defects but those named."}, "known_errors": ["Against 87 measured barriers on flat faces, mostly of metals, r²SCAN+rVV10's median error is 26% (0.08 eV), more often too high than too low, which misses our mark of 20%. Between cases that share an adatom or a substrate and differ by over 0.1 eV, it has the right order in 169 of 186 pairs, with a mean error of 47% of the mean difference. The measurements have errors too, and those of different laboratories sometimes differ severalfold. Only 9 of them aren't on metals (Ge(001), Si(001), TiO2(110), graphene), and there the median error is 31% (0.09 eV), or 26% in PBEsol.", "Against 26 measured adsorption energies of metal atoms, nearly all on metals, r²SCAN+rVV10's median error is 26% (0.53 eV; always guessing the measured median gives 15%), and it binds too strongly in 21. That misses our mark of 10%.", "A harder search from other starts, begun on another potential, was made for 10 random cases of this sort. It changed 1 of 8 barriers by over 0.03 eV (+0.03 eV), and 1 more had a value in only one of the searches. Rearranged structures are only met by chance, and it met one over 0.1 eV below the usual search's lowest in none of those cases. In one its lowest site was 0.4 eV (15%) higher.", "In 5 random cases on sheets, a wider cell changed barriers by a mean of 0.01 eV (2% of their mean size) and at most 0.02 eV, and adsorption energies by a mean of 0.03 eV (1% of their mean size) and at most 0.08 eV. In 1 case the larger cell gave no barrier."], "meanings": "An adsorption energy is from the clean slab and the free atom, and is negative where the atom binds. A barrier for hopping is the highest saddle on the lowest route that was found from the adatom's lowest site to a copy of it, less that site's energy. A structure counts as rearranged, and not as a site, if an atom of the slab has left its place, or if the adatom lies over 2 Å below where it would touch the slab from above (by covalent radii).", "doubts": ["Some of these results are doubtful; see the notes after them."], "energies_eV": {"barrier for hopping, in the easiest direction": {"r²SCAN+rVV10": 0.886, "rev-vdW-DF2": 0.803, "PBEsol": 0.879, "HSE06": 0.773}, "adsorption energy": {"r²SCAN+rVV10": -3.098, "rev-vdW-DF2": -3.276, "PBEsol": -3.904, "HSE06+D3(BJ)": -2.294}}, "agreement_between_methods": ["The barrier for hopping spans 0.113 eV among these 4 methods, or 14% of their mean size.", "The adsorption energy spans 1.610 eV among these 4 methods, or 51% of their mean size.", "They agree on the sign of each energy that more than one of them gives."], "beyond_DFT": "RPA single points on r²SCAN+rVV10's structures put the easiest hop's saddle +0.77 eV from the site. They take PBEsol's orbitals without spin, a cutoff of 570 eV, a screening cutoff of 300 eV and the same k-mesh, and their convergence in those wasn't tested.", "rates_per_second": {"about": "At 25, 100, 250 and 400 °C, for crossing one copy of that saddle from the site that its barrier counts from, by transition-state theory with no tunnelling or recrossing. Every method takes r²SCAN+rVV10's prefactors, which treat the adatom alone, on a held slab, as a quantum harmonic oscillator. The prefactors haven't been checked against measurements, and an error of 0.1 eV in a barrier changes a rate 49-fold at 25 °C and 5.6-fold at 400 °C.", "hopping, in the easiest direction": {"prefactor": "4.9e12, 4.9e12, 4.9e12, 4.9e12 (from vibrations of 5.8, 5.8 and 7.3 THz at the site, and 6.2 and 8.1 THz across the saddle)", "r²SCAN+rVV10": "5.2e-3, 5.3e0, 1.4e4, 1.1e6", "rev-vdW-DF2": "1.3e-1, 7.0e1, 9.0e4, 4.7e6", "PBEsol": "6.8e-3, 6.6e0, 1.7e4, 1.3e6", "HSE06": "4.2e-1, 1.8e2, 1.7e5, 7.9e6", "fastest_over_slowest": "81, 34, 12, 7"}}, "routes_in_r²SCAN+rVV10": {"barrier for hopping, in the easiest direction": "Routes of this height span the whole plane. On the corrected potential one of them has 2 moves, of 1.9 and 1.9 Å, and advances by (-1.6, -2.8) Å."}, "sites_and_saddles_in_r²SCAN+rVV10": {"lowest site": {"place": "the site above W", "nearest_neighbours_A": "3 S at 2.12, 1 W at 2.48", "height_over_the_clean_slab's_outermost_atom_A": 0.92, "most_displaced_atom_of_the_slab": "S, by 0.06 Å", "adatom's_Bader_charge_e": 0.38, "adatom's_Hirshfeld_moment_muB": 0.0, "highest_filled_and_lowest_empty_level_at_the_sampled_k_points_from_the_vacuum_eV": {"r²SCAN+rVV10": [-5.36, -3.98], "HSE06+D3(BJ)": [-5.6, -3.82]}, "atoms_around_the_adatom_A": "Ni 0.00 0.00 0.00; S -1.67 0.96 -0.88; S 1.67 0.97 -0.88; S 0.00 -1.93 -0.88; W 0.00 0.00 -2.48; S 0.00 3.77 -0.92; S 3.27 -1.89 -0.92; S -3.27 -1.89 -0.92; W -1.63 2.84 -2.45; W 1.63 2.84 -2.45; W -3.27 -0.01 -2.45; W 3.27 -0.01 -2.45; W 1.64 -2.83 -2.45; W -1.64 -2.83 -2.45"}, "saddle of the hop": {"energy_over_the_lowest_site_eV": 0.886, "place": "0.7 Å from a hexagon's centre", "nearest_neighbours_A": "2 S at 2.03, 1 S at 2.71, 1 W at 2.72", "height_over_the_clean_slab's_outermost_atom_A": 0.98, "most_displaced_atom_of_the_slab": "S, by 0.16 Å", "adatom's_Bader_charge_e": 0.37, "adatom's_Hirshfeld_moment_muB": 0.0, "highest_filled_and_lowest_empty_level_at_the_sampled_k_points_from_the_vacuum_eV": {"r²SCAN+rVV10": [-5.29, -4.03], "HSE06+D3(BJ)": [-5.61, -3.87]}, "adatom's_rough_share_of_the_motion_along_the_path": 0.92, "atoms_around_the_adatom_A": "Ni 0.00 0.00 0.00; S 1.78 -0.21 -0.94; S -1.78 -0.21 -0.94; S 0.00 2.53 -0.96; W 0.00 -1.17 -2.46; S 0.00 -3.09 -0.97; W 1.66 1.63 -2.51; W -1.66 1.63 -2.51"}, "other site 1": {"energy_over_the_lowest_site_eV": 0.302, "place": "a hexagon's centre", "nearest_neighbours_A": "3 S at 2.06, 3 W at 2.73", "height_over_the_clean_slab's_outermost_atom_A": 0.47, "most_displaced_atom_of_the_slab": "S, by 0.18 Å", "adatom's_Bader_charge_e": 0.3, "adatom's_Hirshfeld_moment_muB": 0.0, "highest_filled_and_lowest_empty_level_at_the_sampled_k_points_from_the_vacuum_eV": {"r²SCAN+rVV10": [-5.6, -4.12]}, "atoms_around_the_adatom_A": "Ni 0.00 0.00 0.00; S 1.76 -1.02 -0.37; S -1.76 -1.02 -0.37; S 0.00 2.03 -0.37; W 0.00 -1.92 -1.94; W -1.66 0.96 -1.94; W 1.66 0.96 -1.95; S 3.30 1.90 -0.45; S -3.30 1.90 -0.45; S 0.00 -3.81 -0.45; S -1.62 -0.93 -3.47; S 1.62 -0.93 -3.47; S 0.00 1.87 -3.47"}}, "clean_surface": {"band_edges_on_a_Γ_centred_3x3_mesh_from_the_vacuum_eV": {"r²SCAN+rVV10": [-5.75, -4.52], "HSE06+D3(BJ)": [-5.95, -4.36]}, "the_same_at_the_k_points_of_the_adatom's_runs,_which_can_miss_the_edges": {"r²SCAN+rVV10": [-5.75, -4.23], "HSE06+D3(BJ)": [-5.95, -4.04]}}, "free_atom": {"moment_muB": {"r²SCAN+rVV10": 2.0, "rev-vdW-DF2": 2.0, "PBEsol": 2.0, "HSE06+D3(BJ)": 2.0}}, "notes_on_the_results": {"doubts": ["For the free atom, the program warned in rev-vdW-DF2 of unfinished search.", "For the lowest site, the program warned in HSE06+D3(BJ) that D3's coefficients switch near this geometry, which affects the adsorption energy."]}, "run_times": ["r²SCAN+rVV10 scan of a sheet's lattice constant in the DFT code (3 atoms): 13 s on 8 vCPUs (AMD EPYC).", "r²SCAN+rVV10 relaxation of a clean slab (48 atoms): 110 s on 16 vCPUs (AMD EPYC).", "search for sites and paths on the learned potential PET-OMat-S v1.0.0 (49 atoms): 69 s on 8 vCPUs (AMD EPYC).", "r²SCAN+rVV10 single points that steer the search in the DFT code, 3 runs (49 atoms): 11 to 19 s each on one H100.", "search for sites and paths on the learned potential PET-OMAD-S v1.0.0, corrected to the DFT points so far, 3 runs (49 atoms): 104 to 145 s each on 8 vCPUs (AMD EPYC).", "r²SCAN+rVV10 points that settle a minimum, and its search for lower states, in the DFT code, 2 runs (49 atoms): 28 to 35 s each on one H100.", "r²SCAN+rVV10 points that settle a saddle, and its search for lower states, in the DFT code (49 atoms): 33 s on one H100.", "r²SCAN+rVV10 single point of a clean slab, with the search for lower states, in the DFT code (48 atoms): 18 s on one H100.", "r²SCAN+rVV10 states of a free atom in the DFT code (1 atoms): 150 s on 8 vCPUs (AMD EPYC).", "r²SCAN+rVV10 single point of a clean slab, for its band edges, in the DFT code (48 atoms): 8 s on one H100.", "r²SCAN+rVV10 single points for the adatom's vibrations in the DFT code, 2 runs (49 atoms): 16 s each on one H100.", "rev-vdW-DF2 scan of a sheet's lattice constant in the DFT code (3 atoms): 23 s on 8 vCPUs (AMD EPYC).", "rev-vdW-DF2 relaxation of a clean slab, 2 runs (48 atoms): 14 to 92 s each on 16 vCPUs (AMD EPYC, AMD EPYC 9755).", "rev-vdW-DF2 single point of a clean slab, with the search for lower states, in the DFT code (48 atoms): 46 s on 16 vCPUs (AMD EPYC).", "rev-vdW-DF2 states of a free atom in the DFT code (1 atoms): 288 s on 8 vCPUs (AMD EPYC).", "rev-vdW-DF2 points that settle a minimum, and its search for lower states, in the DFT code (49 atoms): 23 s on one H100.", "rev-vdW-DF2 points that settle a saddle, and its search for lower states, in the DFT code (49 atoms): 26 s on one H100.", "PBEsol scan of a sheet's lattice constant in the DFT code (3 atoms): 12 s on 8 vCPUs (AMD EPYC).", "PBEsol relaxation of a clean slab, 2 runs (48 atoms): 10 to 62 s each on 16 vCPUs (AMD EPYC, AMD EPYC 9755).", "PBEsol single point of a clean slab, with the search for lower states, in the DFT code (48 atoms): 61 s on 16 vCPUs (Intel Xeon).", "PBEsol states of a free atom in the DFT code (1 atoms): 58 s on 8 vCPUs (AMD EPYC).", "PBEsol points that settle a minimum, and its search for lower states, in the DFT code (49 atoms): 18 s on one H100.", "PBEsol points that settle a saddle, and its search for lower states, in the DFT code (49 atoms): 38 s on one H100.", "HSE06+D3(BJ) single point of a clean slab, with the search for lower states, in the DFT code (48 atoms): 33 s on one H100.", "HSE06+D3(BJ) states of a free atom in the DFT code (1 atoms): 130 s on 8 vCPUs (AMD EPYC).", "HSE06+D3(BJ) single point of a clean slab, for its band edges, in the DFT code (48 atoms): 16 s on one H100.", "HSE06+D3(BJ) single points, with the search for lower states, in the DFT code (49 atoms): 43 s on one H100.", "RPA single points on PBEsol's orbitals in the DFT code (49 atoms): 4,461 s on one H100."]}